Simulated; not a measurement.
{"series": "β-Hydride elimination from OMe in Sn(OMe)Z3, in the gas", "what_changes": "the ligand Z, which stays", "about": "These values are gathered from the members' own records, and the series may have further members that aren't given here. A pair of members is compared in the methods that have both. The methods disagree on it if two put it in opposite orders, each by more than any stated margin, and it's otherwise too close to tell if one is within that margin. Signs are counted likewise. A percentage is null where the mean size is within the margin. Agreement between methods doesn't show that they're right.", "quantities": [{"quantity": "the reaction's enthalpy at 298 K, in kJ/mol", "methods_and_checks": ["Single points, in Gaussian bases, on PBE0-D3(BJ) structures, with shared vibrational and spin–orbit terms. CCSD(T) is in a triple-zeta basis, with MP2's correction to quadruple zeta. A member may never have been made. The check that follows covers only the members that are marked as within it. On 16 measured enthalpies of reductive elimination (of H2, CH4, SiH4 or a halogen, mostly from groups 13 and 14), ωB97M-V is off by a mean of 11 kJ/mol (3.7%), and passes the marks that were set beforehand."], "members": [{"member": "SnH3(OMe) (Z = H)", "ωB97M-V": 96.4, "PBE0-D3(BJ)": 103.8, "r²SCAN-D4": 104.8, "ωB97M(2)": 97.0, "CCSD(T)": 95.2}, {"member": "SnMe3(OMe) (Z = Me)", "ωB97M-V": 116.0, "PBE0-D3(BJ)": 123.1, "r²SCAN-D4": 124.9, "ωB97M(2)": 116.4, "CCSD(T)": 115.3}, {"member": "SnCl3(OMe) (Z = Cl)", "ωB97M-V": 101.0, "PBE0-D3(BJ)": 108.7, "r²SCAN-D4": 112.4, "ωB97M(2)": 104.5, "CCSD(T)": 102.3}, {"member": "Sn(OMe)4 (Z = OMe, methoxo)", "ωB97M-V": 99.4, "PBE0-D3(BJ)": 107.4, "r²SCAN-D4": 110.1, "ωB97M(2)": 102.6, "CCSD(T)": 101.4}], "agreement": {"margin": 4.0, "all methods": {"on_each_member's_sign": {"agree": 4, "disagree": 0}, "on_each_pair's_order": {"agree": 4, "disagree": 0, "too_close_to_tell": 2}}, "PBE0-D3(BJ) against ωB97M-V": {"on_each_member's_sign": {"agree": 4, "disagree": 0}, "on_each_pair's_order": {"agree": 4, "disagree": 0, "too_close_to_tell": 2}, "mean_difference": 7.55, "mean_absolute_difference_as_percent_of_the_mean_size": 7.3, "mean_absolute_difference_in_changes_between_members_as_percent_of_their_mean_size": 5.0}, "r²SCAN-D4 against ωB97M-V": {"on_each_member's_sign": {"agree": 4, "disagree": 0}, "on_each_pair's_order": {"agree": 4, "disagree": 0, "too_close_to_tell": 2}, "mean_difference": 9.85, "mean_absolute_difference_as_percent_of_the_mean_size": 9.5, "mean_absolute_difference_in_changes_between_members_as_percent_of_their_mean_size": 17.9}, "ωB97M(2) against ωB97M-V": {"on_each_member's_sign": {"agree": 4, "disagree": 0}, "on_each_pair's_order": {"agree": 4, "disagree": 0, "too_close_to_tell": 2}, "mean_difference": 1.92, "mean_absolute_difference_as_percent_of_the_mean_size": 1.9, "mean_absolute_difference_in_changes_between_members_as_percent_of_their_mean_size": 19.7}, "CCSD(T) against ωB97M-V": {"on_each_member's_sign": {"agree": 4, "disagree": 0}, "on_each_pair's_order": {"agree": 4, "disagree": 0, "too_close_to_tell": 2}, "mean_difference": 0.35, "mean_absolute_difference_as_percent_of_the_mean_size": 1.3, "mean_absolute_difference_in_changes_between_members_as_percent_of_their_mean_size": 19.2}}}, {"quantity": "the saddle point's enthalpy over the separate reactants at 298 K, in kJ/mol", "methods_and_checks": ["Single points, in Gaussian bases, on PBE0-D3(BJ) structures, with shared vibrational and spin–orbit terms. CCSD(T) is in a triple-zeta basis, with MP2's correction to quadruple zeta. A member may never have been made. The check that follows covers only the members that are marked as within it. A check on 9 measured activation energies (of β-hydride elimination from alkyls of B, Al and Ga, and of the decay of SiH4, Si2H6 and GeH4) missed its marks, as only 5 gave a saddle in PBE0. With ωB97M-V added for such saddles, 9 of the same cases give one, and ωB97M-V is off by a mean of 10 kJ/mol (6.3%), and most on Si2H6, whose saddle lies under its products. Its changes between like molecules are 83% off, and too few are clear for a verdict."], "members": [{"member": "SnH3(OMe) (Z = H)", "ωB97M-V": 227.3, "PBE0-D3(BJ)": 217.8, "r²SCAN-D4": 212.3, "ωB97M(2)": 233.1, "CCSD(T)": 232.2}, {"member": "SnMe3(OMe) (Z = Me)", "ωB97M-V": 214.9, "PBE0-D3(BJ)": 205.3, "r²SCAN-D4": 196.9, "ωB97M(2)": 219.5, "CCSD(T)": 219.4}, {"member": "SnCl3(OMe) (Z = Cl)", "ωB97M-V": 228.5, "PBE0-D3(BJ)": 221.3, "r²SCAN-D4": 213.3, "ωB97M(2)": 234.1, "CCSD(T)": 234.3}, {"member": "Sn(OMe)4 (Z = OMe, methoxo)", "ωB97M-V": 206.7, "PBE0-D3(BJ)": 199.0, "r²SCAN-D4": 187.6, "ωB97M(2)": 210.7, "CCSD(T)": 211.6}], "agreement": {"margin": 4.0, "all methods": {"on_each_member's_sign": {"agree": 4, "disagree": 0}, "on_each_pair's_order": {"agree": 5, "disagree": 0, "too_close_to_tell": 1}}, "PBE0-D3(BJ) against ωB97M-V": {"on_each_member's_sign": {"agree": 4, "disagree": 0}, "on_each_pair's_order": {"agree": 5, "disagree": 0, "too_close_to_tell": 1}, "mean_difference": -8.5, "mean_absolute_difference_as_percent_of_the_mean_size": 3.9, "mean_absolute_difference_in_changes_between_members_as_percent_of_their_mean_size": 11.6}, "r²SCAN-D4 against ωB97M-V": {"on_each_member's_sign": {"agree": 4, "disagree": 0}, "on_each_pair's_order": {"agree": 5, "disagree": 0, "too_close_to_tell": 1}, "mean_difference": -16.8, "mean_absolute_difference_as_percent_of_the_mean_size": 7.7, "mean_absolute_difference_in_changes_between_members_as_percent_of_their_mean_size": 19.4}, "ωB97M(2) against ωB97M-V": {"on_each_member's_sign": {"agree": 4, "disagree": 0}, "on_each_pair's_order": {"agree": 5, "disagree": 0, "too_close_to_tell": 1}, "mean_difference": 5.0, "mean_absolute_difference_as_percent_of_the_mean_size": 2.3, "mean_absolute_difference_in_changes_between_members_as_percent_of_their_mean_size": 8.2}, "CCSD(T) against ωB97M-V": {"on_each_member's_sign": {"agree": 4, "disagree": 0}, "on_each_pair's_order": {"agree": 5, "disagree": 0, "too_close_to_tell": 1}, "mean_difference": 5.02, "mean_absolute_difference_as_percent_of_the_mean_size": 2.3, "mean_absolute_difference_in_changes_between_members_as_percent_of_their_mean_size": 5.0}}}]}